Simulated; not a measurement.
{"material": "amorphous SiO₂/largely crystalline HfO₂ with an oxide layer of 50% Lu and 50% Mg", "family": "dipole layers between amorphous silica and largely crystalline hafnia", "design": {"dopant": "Mg", "codopant": "Lu", "share": 50}, "added_cations_1e14_per_cm2": {"Lu": 3.63, "Mg": 3.63}, "method": "Learned potentials made this structure. NEP89 quenched the two films, and PET-MAD relaxed them, and then, with every mass set to 25 u, melted the middle of the stack at 5000 K, held it at 3200 K for 4.5 ps, cooled it to 1400 K in 9 ps and then to 100 K, and relaxed it. r²SCAN at 500 eV (PAW, Γ point, dipole correction) then relaxed it for up to 12 steps, towards 0.12 eV/Å. Atoms tagged 0 stayed where the potentials put them, and those tagged 2 moved as one body. The undoped stacks' and crystalline oxides' values were calculated beforehand in the DFT code, with the same PAW files. A threshold shift is the vacuum step of a blank, which is the same stack with a layer of HfO₂, less this stack's.", "check_against_measurements": "This method missed its check: for six elements, differences between mean shifts were 0.32 V off, where 0.25 was allowed and predicting no change gives 0.44. That supports a large change's direction, and not its size. The other quantities are unchecked. No measured shift was compared for Lu.", "limits": "There is no silicon channel, gate metal or fixed charge, and the layer was put at the interface by hand. The potentials have no explicit long-range electrostatics. PET-MAD's energies favour large dipoles more than r²SCAN's do, so it probably exaggerates differences between layers. The slab's free faces can set its gap. The melt's height is fixed by an assumed volume for each oxide, which the added thickness mostly repeats.", "note": "This is one small glass. Its step scatters from glass to glass by 0.6 to 1.2 V, depending on the layer, so only the mean of many is a prediction. A state's shares are as the DFT code divides it among the atoms, and another division would give other shares.", "zero_of_the_shifts": "The blank only adds HfO₂ to HfO₂, which should shift nothing, yet its vacuum step lies 0.26 ± 0.05 V from that of the stack with no layer, for an unknown cause. So the zero of these shifts is unsure by about that much, and those from the blank were mostly more negative than the measured ones.", "threshold_shift_of_all_cells_V": {"mean": -0.289, "standard_error": 0.077, "cells": 128, "mean_from_the_stack_with_no_layer": -0.025}, "r2SCAN": {"vacuum_step_hafnia_less_silica_eV": 0.251, "slab_gap_eV": 3.615, "highest_filled_state_shares": {"O": 0.95, "Si": 0.0, "Hf": 0.04, "Lu": 0.0, "Mg": 0.0}, "lowest_empty_state_shares": {"O": 0.64, "Si": 0.17, "Hf": 0.04, "Lu": 0.12, "Mg": 0.03}, "threshold_shift_V": -2.091, "largest_force_left_eV_per_angstrom": 0.105, "dopants": {"Lu": {"effective_coordination_number": 4.54, "oxygen_bond_angstrom": 2.155, "share_of_its_oxygens_on_Si": 0.27, "share_of_its_oxygens_on_Hf": 0.73}, "Mg": {"effective_coordination_number": 4.15, "oxygen_bond_angstrom": 2.028, "share_of_its_oxygens_on_Si": 0.56, "share_of_its_oxygens_on_Hf": 0.5}}, "Si_O_Si_bridges": 43, "oxygens_on_one_Si": 10, "O_O_bonds": 0}, "structure_from_the_learned_potentials": {"cell_angstrom": [10.5, 10.5, 29.0], "elements": "O Si O Si O O Si Si O Si O Si O O O O Si O O O O Si Si O O O Si O O O O O Si O O O O Si O O O O Si O O Si Si Si O O O Si O O Si O O O O O O Si Si O O O O O Si Si Si Si O Hf O O Hf O O O Hf Hf O O O Hf O Hf O Hf O O Hf O O O O Hf O O O O O Hf Hf O O Hf Hf O O Hf Hf O Hf O O Hf O O O O O O O O Hf O Hf O Hf O O O O O O Hf O O O Hf Hf Hf O O Lu O Mg O O Lu O O Mg O Lu O Mg Mg O Lu", "tags": "001110000111110001010111100110010101011101101011111100110110000000000011112222222112121111212222121111112121222222222121111222211122121211112111111111111111111111", "positions_angstrom": [[10.264, 2.8, 5.644], [2.263, 7.018, 7.188], [9.0, 9.248, 17.489], [7.777, 0.775, 11.975], [4.014, 7.066, 11.243], [3.798, 2.827, 8.433], [10.419, 5.594, 7.683], [8.931, 3.667, 6.152], [3.517, 6.931, 6.185], [7.656, 8.863, 16.637], [4.703, 2.515, 11.072], [3.387, 2.677, 10.025], [8.025, 4.455, 11.851], [6.172, 8.419, 10.515], [2.628, 7.058, 8.768], [5.298, 7.05, 8.009], [6.586, 6.3, 8.601], [8.691, 10.24, 12.859], [7.691, 7.498, 8.666], [8.802, 6.704, 10.94], [1.378, 5.684, 7.005], [10.398, 10.075, 13.033], [5.644, 7.005, 11.083], [8.972, 2.582, 10.084], [0.468, 10.492, 11.513], [4.754, 1.205, 6.492], [3.985, 2.627, 6.829], [7.404, 0.254, 10.506], [10.498, 8.634, 13.659], [5.816, 10.239, 8.462], [1.142, 0.468, 6.274], [6.329, 9.436, 17.393], [9.658, 3.0, 8.714], [4.814, 10.463, 10.951], [2.437, 2.69, 6.28], [2.175, 3.827, 12.972], [10.167, 6.987, 8.46], [8.086, 6.025, 12.249], [2.663, 4.117, 10.345], [6.356, 1.077, 12.759], [7.506, 3.908, 5.366], [1.849, 8.538, 10.729], [6.028, 9.958, 10.035], [3.308, 9.922, 7.584], [0.127, 3.883, 11.586], [5.055, 7.336, 6.422], [0.677, 9.521, 10.186], [9.07, 7.508, 9.553], [6.117, 5.824, 10.069], [8.669, 2.091, 12.455], [9.665, 8.911, 10.053], [1.676, 4.473, 11.583], [1.452, 8.335, 6.68], [1.031, 9.946, 8.68], [2.551, 7.12, 10.413], [2.361, 1.569, 10.497], [5.306, 8.948, 6.198], [1.64, 6.101, 11.336], [6.535, 6.653, 12.415], [5.923, 6.235, 5.556], [10.247, 4.506, 8.866], [1.723, 9.815, 7.259], [6.281, 4.722, 6.127], [6.855, 5.044, 7.617], [4.933, 3.802, 6.199], [8.547, 2.899, 7.535], [9.44, 5.187, 6.462], [0.447, 2.175, 8.129], [0.943, 2.064, 6.559], [4.836, 10.209, 7.156], [4.782, 1.179, 12.043], [9.124, 3.348, 11.504], [1.131, 0.831, 17.362], [9.355, 5.771, 19.212], [0.592, 6.403, 23.57], [0.587, 8.844, 23.632], [9.342, 2.456, 23.209], [2.338, 6.452, 21.612], [4.088, 6.401, 23.569], [2.339, 1.204, 21.628], [2.338, 7.698, 23.201], [2.154, 0.927, 19.24], [7.617, 7.334, 16.032], [9.338, 9.177, 21.819], [2.198, 5.058, 17.542], [5.841, 2.456, 23.21], [4.143, 5.24, 19.968], [4.333, 8.473, 17.296], [9.96, 6.134, 17.244], [7.322, 3.13, 17.331], [5.836, 6.456, 21.611], [2.486, 8.585, 15.933], [0.591, 5.039, 22.094], [2.339, 3.922, 21.812], [7.59, 8.844, 23.634], [0.59, 3.601, 23.628], [2.733, 7.75, 18.355], [9.339, 7.7, 23.202], [6.192, 1.71, 18.423], [8.806, 6.228, 13.665], [6.227, 1.895, 15.818], [8.763, 1.813, 16.597], [4.192, 5.368, 14.826], [10.464, 2.593, 17.383], [4.089, 10.291, 22.11], [7.562, 4.564, 15.86], [9.342, 6.452, 21.615], [5.841, 10.417, 19.285], [7.59, 10.292, 22.112], [5.841, 3.927, 21.815], [7.591, 1.159, 23.587], [2.34, 2.454, 23.21], [0.589, 10.291, 22.11], [9.343, 3.922, 21.81], [7.593, 5.038, 22.091], [0.593, 1.157, 23.586], [4.087, 8.843, 23.63], [9.323, 9.012, 19.402], [4.091, 1.157, 23.585], [0.204, 7.524, 19.223], [3.456, 2.538, 18.736], [3.915, 0.063, 20.008], [0.688, 10.088, 19.94], [5.84, 9.181, 21.822], [7.593, 3.601, 23.625], [5.84, 1.208, 21.628], [5.839, 7.699, 23.201], [0.664, 5.083, 19.98], [5.861, 5.787, 15.933], [5.426, 4.01, 17.12], [4.089, 5.038, 22.093], [2.338, 9.177, 21.819], [7.46, 5.123, 19.911], [9.34, 1.203, 21.629], [5.325, 6.551, 17.651], [7.588, 6.404, 23.565], [3.894, 0.08, 17.31], [1.342, 6.843, 17.148], [9.04, 3.802, 18.264], [7.672, 10.149, 19.997], [4.089, 3.6, 23.626], [4.568, 2.119, 17.047], [2.469, 4.243, 19.324], [5.979, 6.542, 19.547], [3.652, 0.956, 13.139], [7.876, 9.666, 15.221], [3.202, 7.238, 14.378], [1.542, 6.238, 15.212], [1.957, 7.895, 20.121], [3.053, 2.259, 15.752], [0.273, 3.696, 15.794], [2.196, 0.265, 15.65], [1.031, 2.625, 19.196], [4.919, 7.746, 15.466], [1.916, 1.496, 12.386], [5.189, 8.407, 19.329], [2.321, 4.169, 15.104], [0.724, 0.685, 13.912], [8.732, 8.077, 14.332], [9.376, 5.264, 15.538], [7.996, 7.44, 19.299], [7.812, 1.176, 14.834]]}, "structure_after_r2SCAN": {"cell_angstrom": [10.5, 10.5, 29.0], "elements": "O Si O Si O O Si Si O Si O Si O O O O Si O O O O Si Si O O O Si O O O O O Si O O O O Si O O O O Si O O Si Si Si O O O Si O O Si O O O O O O Si Si O O O O O Si Si Si Si O Hf O O Hf O O O Hf Hf O O O Hf O Hf O Hf O O Hf O O O O Hf O O O O O Hf Hf O O Hf Hf O O Hf Hf O Hf O O Hf O O O O O O O O Hf O Hf O Hf O O O O O O Hf O O O Hf Hf Hf O O Lu O Mg O O Lu O O Mg O Lu O Mg Mg O Lu", "tags": "001110000111110001010111100110010101011101101011111100110110000000000011112222222112121111212222121111112121222222222121111222211122121211112111111111111111111111", "positions_angstrom": [[10.264, 2.8, 5.644], [2.263, 7.018, 7.188], [8.831, 9.825, 17.123], [7.711, 0.788, 11.924], [3.981, 7.102, 11.215], [3.798, 2.827, 8.433], [10.419, 5.594, 7.683], [8.931, 3.667, 6.152], [3.517, 6.931, 6.185], [7.488, 9.493, 16.256], [4.669, 2.582, 11.053], [3.372, 2.794, 10.01], [8.094, 4.534, 12.05], [6.129, 8.454, 10.521], [2.628, 7.058, 8.768], [5.298, 7.05, 8.009], [6.586, 6.3, 8.601], [8.729, 10.199, 12.558], [7.691, 7.498, 8.666], [8.771, 6.655, 10.858], [1.378, 5.684, 7.005], [10.403, 10.346, 12.896], [5.613, 7.027, 11.079], [8.899, 2.674, 10.078], [0.487, 10.632, 11.378], [4.754, 1.205, 6.492], [3.985, 2.627, 6.829], [7.316, 0.328, 10.442], [10.624, 8.974, 13.63], [5.816, 10.239, 8.462], [1.142, 0.468, 6.274], [6.164, 10.085, 16.987], [9.658, 3.0, 8.714], [4.727, 10.501, 10.934], [2.437, 2.69, 6.28], [2.177, 3.964, 12.847], [10.167, 6.987, 8.46], [8.092, 6.153, 12.249], [2.688, 4.276, 10.249], [6.289, 1.134, 12.685], [7.506, 3.908, 5.366], [1.883, 8.61, 10.74], [5.962, 9.991, 10.043], [3.308, 9.922, 7.584], [0.125, 3.896, 11.507], [5.055, 7.336, 6.422], [0.676, 9.554, 10.183], [9.072, 7.52, 9.535], [6.091, 5.842, 10.065], [8.583, 2.131, 12.429], [9.682, 8.904, 10.056], [1.646, 4.576, 11.468], [1.452, 8.335, 6.68], [1.031, 9.946, 8.68], [2.532, 7.172, 10.392], [2.287, 1.764, 10.501], [5.306, 8.948, 6.198], [1.534, 6.193, 11.247], [6.511, 6.693, 12.403], [5.923, 6.235, 5.556], [10.247, 4.506, 8.866], [1.723, 9.815, 7.259], [6.281, 4.722, 6.127], [6.855, 5.044, 7.617], [4.933, 3.802, 6.199], [8.547, 2.899, 7.535], [9.44, 5.187, 6.462], [0.447, 2.175, 8.129], [0.943, 2.064, 6.559], [4.836, 10.209, 7.156], [4.715, 1.238, 12.016], [9.102, 3.404, 11.517], [0.972, 1.448, 17.051], [9.197, 6.439, 18.83], [0.413, 7.043, 23.16], [0.408, 9.485, 23.221], [9.162, 3.097, 22.799], [2.158, 7.092, 21.201], [3.908, 7.042, 23.158], [2.16, 1.845, 21.217], [2.159, 8.338, 22.79], [1.988, 1.569, 18.915], [7.397, 7.976, 15.631], [9.159, 9.817, 21.408], [2.015, 5.628, 17.153], [5.662, 3.097, 22.799], [3.971, 5.878, 19.566], [4.178, 9.062, 16.916], [9.8, 6.815, 16.864], [7.126, 3.87, 17.158], [5.656, 7.096, 21.2], [2.314, 9.149, 15.661], [0.412, 5.68, 21.683], [2.16, 4.563, 21.402], [7.41, 9.485, 23.223], [0.41, 4.242, 23.218], [2.611, 8.286, 18.013], [9.159, 8.341, 22.792], [6.003, 2.369, 18.1], [8.861, 6.642, 13.544], [6.051, 2.619, 15.496], [8.531, 2.429, 16.502], [3.996, 5.977, 14.437], [10.285, 3.18, 17.114], [3.91, 10.932, 21.699], [7.389, 5.171, 15.578], [9.162, 7.093, 21.204], [5.661, 11.038, 18.895], [7.411, 10.933, 21.702], [5.661, 4.568, 21.404], [7.411, 1.8, 23.176], [2.16, 3.095, 22.799], [0.41, 10.932, 21.7], [9.164, 4.563, 21.4], [7.413, 5.679, 21.681], [0.413, 1.798, 23.176], [3.908, 9.483, 23.22], [9.145, 9.653, 19.034], [3.911, 1.797, 23.175], [0.043, 8.183, 18.836], [3.271, 3.17, 18.38], [3.738, 0.675, 19.619], [0.506, 10.726, 19.554], [5.661, 9.821, 21.412], [7.413, 4.242, 23.214], [5.66, 1.849, 21.217], [5.659, 8.339, 22.79], [0.502, 5.745, 19.574], [5.674, 6.4, 15.525], [5.212, 4.676, 16.788], [3.91, 5.679, 21.682], [2.159, 9.818, 21.408], [7.25, 5.7, 19.425], [9.161, 1.844, 21.218], [5.18, 7.192, 17.239], [7.408, 7.045, 23.154], [3.771, 0.682, 16.959], [1.196, 7.476, 16.785], [8.946, 4.53, 17.894], [7.496, 10.794, 19.591], [3.909, 4.24, 23.215], [4.425, 2.756, 16.715], [2.3, 4.876, 18.956], [5.798, 7.168, 19.144], [3.56, 1.051, 13.105], [7.813, 10.314, 14.878], [2.957, 7.865, 14.009], [1.392, 6.793, 14.881], [1.789, 8.536, 19.734], [2.911, 2.828, 15.425], [0.104, 4.19, 15.464], [2.108, 0.818, 15.402], [0.851, 3.257, 18.895], [4.717, 8.359, 15.052], [1.9, 1.893, 12.392], [5.032, 9.034, 18.925], [2.196, 4.763, 14.911], [0.572, 1.097, 13.694], [8.702, 8.552, 14.105], [9.265, 5.735, 15.321], [7.821, 8.07, 18.957], [7.687, 1.861, 14.682]]}, "run_times": ["melt and quench of 2 cells with the learned potential PET-MAD, 64 runs (162 atoms): 2,270 to 4,951 s each on 4 vCPUs (AMD EPYC, Intel Xeon).", "r²SCAN relaxation, 128 runs (162 atoms): 87 to 965 s each on 16 vCPUs (AMD EPYC, Intel Xeon).", "HSE06 single point, 4 runs (162 atoms): 624 to 1,263 s each on 16 vCPUs (AMD EPYC, Intel Xeon)."]}